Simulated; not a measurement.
{"formula": "Zr2ON2", "space_group": "P1", "property": "spin–orbit splittings at the band edges", "method": {"name": "r²SCAN with spin–orbit coupling", "program": "dft", "known_error": "In our tests on 11 semiconductors with no atom heavier than tellurium, r²SCAN's split-off energies were typically 5% under the measured ones (in Carrier and Wei, arXiv:cond-mat/0403409), while its gaps are usually too narrow, and its spin splittings have had only one test against measurement (Sakano et al., arXiv:1205.3005)."}, "notes": ["The bands, and so the gap, were made self-consistent with spin–orbit coupling, with no atom moved.", "Coordinates of k are in the reciprocal axes of the conventional cell.", "The remaining notes are on the crystal's structure and ground state.", "The gap in r²SCAN is typically 20 to 30% too narrow, by our tests."], "caution": "The crystal's structure or ground state is in some doubt; see the notes after the results.", "values": {"r²SCAN_gap_without_the_coupling_eV": 2.03, "r²SCAN_gap_with_the_coupling_eV": 2.03, "valence_top_at": "zone-boundary point k = (−0.5, 0.5, 0.5)", "conduction_bottom_at": "Γ", "valence_spin_splitting_meV": 0, "valence_spin_splitting_coefficient_α_eV_Å": "under 0.05", "conduction_spin_splitting_meV": 0, "conduction_spin_splitting_coefficient_α_eV_Å": "under 0.05"}, "structure": {"cell": {"a": 8.777, "b": 8.783, "c": 8.789, "alpha": 109.38, "beta": 109.43, "gamma": 109.51}, "sites": [["Zr", "1a", 0, 0, 0], ["Zr", "1a", 0.0045, 0.5059, 0.4982], ["Zr", "1a", 0.0389, 0.284, 0.8259], ["Zr", "1a", 0.2165, 0.2504, 0.5342], ["Zr", "1a", 0.2356, 0.528, 0.28], ["Zr", "1a", 0.2524, 0.033, 0.7738], ["Zr", "1a", 0.2788, 0.8145, 0.0362], ["Zr", "1a", 0.4595, 0.7838, 0.7505], ["Zr", "1a", 0.4928, 0.5643, 0.0686], ["Zr", "1a", 0.5045, 0.0693, 0.5698], ["Zr", "1a", 0.5451, 0.2808, 0.3187], ["Zr", "1a", 0.7281, 0.7543, 0.5355], ["Zr", "1a", 0.7534, 0.0342, 0.2857], ["Zr", "1a", 0.765, 0.5344, 0.7858], ["Zr", "1a", 0.7864, 0.3156, 0.0325], ["Zr", "1a", 0.9705, 0.7929, 0.2544], ["O", "1a", 0.2855, 0.088, 0.0628], ["O", "1a", 0.4748, 0.4826, 0.2684], ["O", "1a", 0.4808, 0.3074, 0.5493], ["O", "1a", 0.4972, 0.8059, 0.5153], ["O", "1a", 0.5308, 0.7949, 0.0109], ["O", "1a", 0.7047, 0.5231, 0.0072], ["O", "1a", 0.7146, 0.7735, 0.8002], ["O", "1a", 0.9772, 0.2684, 0.5546], ["N", "1a", 0.0137, 0.2646, 0.058], ["N", "1a", 0.0208, 0.7631, 0.0198], ["N", "1a", 0.0238, 0.5799, 0.2955], ["N", "1a", 0.209, 0.7629, 0.7582], ["N", "1a", 0.2214, 0.9907, 0.5118], ["N", "1a", 0.2486, 0.5721, 0.0511], ["N", "1a", 0.2656, 0.5014, 0.5235], ["N", "1a", 0.2993, 0.3081, 0.8178], ["N", "1a", 0.5105, 0.0217, 0.3166], ["N", "1a", 0.5245, 0.0633, 0.8266], ["N", "1a", 0.7385, 0.2603, 0.2403], ["N", "1a", 0.7569, 0.8008, 0.3243], ["N", "1a", 0.787, 0.3001, 0.7701], ["N", "1a", 0.7911, 0.5463, 0.5565], ["N", "1a", 0.9779, 0.9986, 0.7421], ["N", "1a", 0.9891, 0.0496, 0.2523]], "relaxed_in": "r²SCAN", "starting_structure": "a calculated one from the Materials Project"}, "ground_state": {"method": "r²SCAN", "program": "dft", "energy_above_hull_meV_per_atom": 6, "magnetic_order": "none"}, "notes_on_the_results": {"notes": ["Without the coupling, neither edge is a threefold level that lies clear of the other bands, so no split-off energy is given.", "Spins at the valence edge: the band's two branches lie within 1 meV of each other. Near the zone-boundary point k = (−0.5, 0.5, 0.5) they have no splitting that is linear in k, or one with a coefficient under 0.05 eV Å. The fit gives about 0.039, which is too small to be resolved here.", "Spins at the conduction edge: the band's two branches lie within 1 meV of each other. Near Γ they have no splitting that is linear in k, or one with a coefficient under 0.05 eV Å. The fit gives about 0.016, which is too small to be resolved here.", "The remaining notes are on the crystal's structure and ground state.", "The crystal lies 6 meV per atom above another structure of this formula, one from the Materials Project in space group P1 too but with its atoms arranged differently."]}, "run_times": {"this_property": ["r²SCAN+SOC single point with band energies (40 atoms, 3×3×3 k-mesh, with a search for the band edges over many further k-points): 2.7 min on 16 vCPUs (AMD EPYC)."]}}